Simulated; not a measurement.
{"series": "Ions by the loss of dmp from MMe2(dmp), in the gas", "what_changes": "the central atom, M", "about": "These values are gathered from the members' own records, and the series may have further members that aren't given here. A pair of members is compared in the methods that have both. The methods disagree on it if two put it in opposite orders, each by more than any stated margin, and it's otherwise too close to tell if one is within that margin. Signs are counted likewise. A percentage is null where the mean size is within the margin. Agreement between methods doesn't show that they're right.", "quantities": [{"quantity": "the threshold at 0 K of dissociative attachment, with the electron on what is lost, in eV", "methods_and_checks": ["A threshold is the least energy that an electron has to bring for the parts at rest, with no barrier or resonance calculated, and a negative one means that the step gives out energy. Single points in PySCF, in a triple-zeta basis with diffuse functions (quadruple zeta for CCSD(T)), on ωB97X-D3(BJ) structures, with a shared spin–orbit shift and, unless the value is vertical, zero-point energy. A member may never have been made. Each ion has the lowest form that any start reached. Other isomers weren't searched for, and may lie lower. Thresholds of attachment aren't checked against measurements."], "members": [{"member": "e⁻ + BMe2(dmp) → BMe2 + dmp⁻", "ωB97M-V": 4.94, "PBE0-D3(BJ)": 4.85, "r²SCAN-D4": 4.61, "B2GP-PLYP-D3(BJ)": 4.87, "CCSD(T)": 4.95}, {"member": "e⁻ + AlMe2(dmp) → AlMe2 + dmp⁻", "ωB97M-V": 4.45, "PBE0-D3(BJ)": 4.3, "r²SCAN-D4": 4.2, "B2GP-PLYP-D3(BJ)": 4.41, "CCSD(T)": 4.4}, {"member": "e⁻ + GaMe2(dmp) → GaMe2 + dmp⁻", "ωB97M-V": 3.8, "PBE0-D3(BJ)": 3.79, "r²SCAN-D4": 3.7, "B2GP-PLYP-D3(BJ)": 3.95}, {"member": "e⁻ + InMe2(dmp) → InMe2 + dmp⁻", "ωB97M-V": 3.25, "PBE0-D3(BJ)": 3.2, "r²SCAN-D4": 3.07, "B2GP-PLYP-D3(BJ)": 3.34, "CCSD(T)": 3.3}], "agreement": {"margin": 0.05, "all methods": {"on_each_member's_sign": {"agree": 4, "disagree": 0}, "on_each_pair's_order": {"agree": 6, "disagree": 0}}, "PBE0-D3(BJ) against ωB97M-V": {"on_each_member's_sign": {"agree": 4, "disagree": 0}, "on_each_pair's_order": {"agree": 6, "disagree": 0}, "mean_difference": -0.075, "mean_absolute_difference_as_percent_of_the_mean_size": 1.8, "mean_absolute_difference_in_changes_between_members_as_percent_of_their_mean_size": 8.0}, "r²SCAN-D4 against ωB97M-V": {"on_each_member's_sign": {"agree": 4, "disagree": 0}, "on_each_pair's_order": {"agree": 6, "disagree": 0}, "mean_difference": -0.215, "mean_absolute_difference_as_percent_of_the_mean_size": 5.2, "mean_absolute_difference_in_changes_between_members_as_percent_of_their_mean_size": 13.3}, "B2GP-PLYP-D3(BJ) against ωB97M-V": {"on_each_member's_sign": {"agree": 4, "disagree": 0}, "on_each_pair's_order": {"agree": 6, "disagree": 0}, "mean_difference": 0.0325, "mean_absolute_difference_as_percent_of_the_mean_size": 2.1, "mean_absolute_difference_in_changes_between_members_as_percent_of_their_mean_size": 13.8}, "CCSD(T) against ωB97M-V": {"on_each_member's_sign": {"agree": 3, "disagree": 0}, "on_each_pair's_order": {"agree": 3, "disagree": 0}, "mean_difference": 0.00333, "mean_absolute_difference_as_percent_of_the_mean_size": 0.9, "mean_absolute_difference_in_changes_between_members_as_percent_of_their_mean_size": 5.9}}}, {"quantity": "the threshold at 0 K of dissociative ionisation, in eV", "methods_and_checks": ["A threshold is the least energy that an electron has to bring for the parts at rest, with no barrier or resonance calculated, and a negative one means that the step gives out energy. Single points in PySCF, in a triple-zeta basis with diffuse functions (quadruple zeta for CCSD(T)), on ωB97X-D3(BJ) structures, with a shared spin–orbit shift and, unless the value is vertical, zero-point energy. A member may never have been made. Each ion has the lowest form that any start reached. Other isomers weren't searched for, and may lie lower. The check that follows covers only the members that are marked as within it. On 16 measured thresholds of dissociative ionisation (of halomethanes, three hydrides and three carbonyls), ωB97M-V is off by a mean of 0.25 eV (2.1%), which passes the limit of 3% that was set beforehand, as do its trends."], "members": [{"member": "e⁻ + BMe2(dmp) → BMe2⁺ + dmp + 2 e⁻", "ωB97M-V": 10.85, "PBE0-D3(BJ)": 10.81, "r²SCAN-D4": 10.59, "B2GP-PLYP-D3(BJ)": 10.81, "CCSD(T)": 11.09}, {"member": "e⁻ + AlMe2(dmp) → AlMe2⁺ + dmp + 2 e⁻", "ωB97M-V": 10.48, "PBE0-D3(BJ)": 10.39, "r²SCAN-D4": 10.34, "B2GP-PLYP-D3(BJ)": 10.46, "CCSD(T)": 10.64}, {"member": "e⁻ + GaMe2(dmp) → GaMe2⁺ + dmp + 2 e⁻", "ωB97M-V": 9.72, "PBE0-D3(BJ)": 9.58, "r²SCAN-D4": 9.58, "B2GP-PLYP-D3(BJ)": 9.76}, {"member": "e⁻ + InMe2(dmp) → InMe2⁺ + dmp + 2 e⁻", "ωB97M-V": 9.1, "PBE0-D3(BJ)": 8.89, "r²SCAN-D4": 8.84, "B2GP-PLYP-D3(BJ)": 9.07, "CCSD(T)": 9.22}], "agreement": {"margin": 0.05, "all methods": {"on_each_member's_sign": {"agree": 4, "disagree": 0}, "on_each_pair's_order": {"agree": 6, "disagree": 0}}, "PBE0-D3(BJ) against ωB97M-V": {"on_each_member's_sign": {"agree": 4, "disagree": 0}, "on_each_pair's_order": {"agree": 6, "disagree": 0}, "mean_difference": -0.12, "mean_absolute_difference_as_percent_of_the_mean_size": 1.2, "mean_absolute_difference_in_changes_between_members_as_percent_of_their_mean_size": 9.3}, "r²SCAN-D4 against ωB97M-V": {"on_each_member's_sign": {"agree": 4, "disagree": 0}, "on_each_pair's_order": {"agree": 6, "disagree": 0}, "mean_difference": -0.2, "mean_absolute_difference_as_percent_of_the_mean_size": 2.0, "mean_absolute_difference_in_changes_between_members_as_percent_of_their_mean_size": 8.0}, "B2GP-PLYP-D3(BJ) against ωB97M-V": {"on_each_member's_sign": {"agree": 4, "disagree": 0}, "on_each_pair's_order": {"agree": 6, "disagree": 0}, "mean_difference": -0.0125, "mean_absolute_difference_as_percent_of_the_mean_size": 0.3, "mean_absolute_difference_in_changes_between_members_as_percent_of_their_mean_size": 4.2}, "CCSD(T) against ωB97M-V": {"on_each_member's_sign": {"agree": 3, "disagree": 0}, "on_each_pair's_order": {"agree": 3, "disagree": 0}, "mean_difference": 0.173, "mean_absolute_difference_as_percent_of_the_mean_size": 1.7, "mean_absolute_difference_in_changes_between_members_as_percent_of_their_mean_size": 6.9}}}, {"quantity": "the threshold at 0 K of dissociative attachment, with the electron on what remains, in eV", "methods_and_checks": ["A threshold is the least energy that an electron has to bring for the parts at rest, with no barrier or resonance calculated, and a negative one means that the step gives out energy. Single points in PySCF, in a triple-zeta basis with diffuse functions (quadruple zeta for CCSD(T)), on ωB97X-D3(BJ) structures, with a shared spin–orbit shift and, unless the value is vertical, zero-point energy. A member may never have been made. Each ion has the lowest form that any start reached. Other isomers weren't searched for, and may lie lower. Thresholds of attachment aren't checked against measurements."], "members": [{"member": "e⁻ + BMe2(dmp) → BMe2⁻ + dmp", "ωB97M-V": 4.92, "PBE0-D3(BJ)": 4.85, "r²SCAN-D4": 4.63, "B2GP-PLYP-D3(BJ)": 4.86, "CCSD(T)": 4.86}, {"member": "e⁻ + AlMe2(dmp) → AlMe2⁻ + dmp", "ωB97M-V": 3.56, "PBE0-D3(BJ)": 3.41, "r²SCAN-D4": 3.36, "B2GP-PLYP-D3(BJ)": 3.55, "CCSD(T)": 3.48}, {"member": "e⁻ + GaMe2(dmp) → GaMe2⁻ + dmp", "ωB97M-V": 2.86, "PBE0-D3(BJ)": 2.79, "r²SCAN-D4": 2.69, "B2GP-PLYP-D3(BJ)": 2.96}, {"member": "e⁻ + InMe2(dmp) → InMe2⁻ + dmp", "ωB97M-V": 2.06, "PBE0-D3(BJ)": 1.92, "r²SCAN-D4": 1.77, "B2GP-PLYP-D3(BJ)": 2.05, "CCSD(T)": 2.05}], "agreement": {"margin": 0.05, "all methods": {"on_each_member's_sign": {"agree": 4, "disagree": 0}, "on_each_pair's_order": {"agree": 6, "disagree": 0}}, "PBE0-D3(BJ) against ωB97M-V": {"on_each_member's_sign": {"agree": 4, "disagree": 0}, "on_each_pair's_order": {"agree": 6, "disagree": 0}, "mean_difference": -0.108, "mean_absolute_difference_as_percent_of_the_mean_size": 3.2, "mean_absolute_difference_in_changes_between_members_as_percent_of_their_mean_size": 3.3}, "r²SCAN-D4 against ωB97M-V": {"on_each_member's_sign": {"agree": 4, "disagree": 0}, "on_each_pair's_order": {"agree": 6, "disagree": 0}, "mean_difference": -0.238, "mean_absolute_difference_as_percent_of_the_mean_size": 7.1, "mean_absolute_difference_in_changes_between_members_as_percent_of_their_mean_size": 4.8}, "B2GP-PLYP-D3(BJ) against ωB97M-V": {"on_each_member's_sign": {"agree": 4, "disagree": 0}, "on_each_pair's_order": {"agree": 6, "disagree": 0}, "mean_difference": 0.005, "mean_absolute_difference_as_percent_of_the_mean_size": 1.3, "mean_absolute_difference_in_changes_between_members_as_percent_of_their_mean_size": 5.2}, "CCSD(T) against ωB97M-V": {"on_each_member's_sign": {"agree": 3, "disagree": 0}, "on_each_pair's_order": {"agree": 3, "disagree": 0}, "mean_difference": -0.05, "mean_absolute_difference_as_percent_of_the_mean_size": 1.4, "mean_absolute_difference_in_changes_between_members_as_percent_of_their_mean_size": 2.4}}}]}